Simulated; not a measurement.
{"formula": "ScVO4", "space_group": "C2/m", "property": "band gap", "method": {"name": "HSE06, without phonons or spin–orbit coupling, but for the values that name the coupling", "program": "dft", "known_error": "In our tests on 25 oxides of early transition metals to which it gave 2 to 4 eV, HSE06 missed the measured gap, mostly an edge of absorption, by 0.4 eV on average, and was usually too wide."}, "notes": ["HSE06's band edges were sought on its k-mesh, at points where the ground state's bands lie at or near their edges, and where its own levels pointed to a narrower gap. So a place that symmetry doesn't fix is usually taken from those bands, and is only rough.", "Coordinates of k are in the reciprocal axes of the conventional cell."], "values": {"band_gap_eV": 3.83, "gap_type": "indirect", "valence_top_at": "near k = (0.25, 0.36, 0)", "conduction_bottom_at": "zone-boundary point k = (0, 0, 0.5)", "least_direct_gap_eV": 3.96, "least_direct_gap_at": "near k = (1, 0.29, 0)", "band_gap_with_spin_orbit_eV": 3.83}, "measured": ["Measured on ScVO4 (I41/amd): optical gap 3.49 eV (77 K, lowest band of the luminescence excitation spectrum)."], "structure": {"cell": {"a": 12.41, "b": 3.727, "c": 6.857, "beta": 106.18}, "sites": [["Sc", "4i", 0.2007, 0, 0.301], ["V", "4i", 0.1008, 0, 0.7363], ["O", "4i", 0.0404, 0, 0.3367], ["O", "4i", 0.1392, 0, 0.9871], ["O", "4i", 0.2408, 0, 0.6367], ["O", "4i", 0.3753, 0, 0.2975]], "relaxed_in": "r²SCAN", "starting_structure": "a calculated one from the Open Quantum Materials Database"}, "ground_state": {"method": "r²SCAN", "program": "dft", "energy_above_hull_meV_per_atom": 88, "band_gap_eV": 2.71, "magnetic_order": "none"}, "notes_on_the_results": {"notes": ["Spin–orbit coupling doesn't change the gap in r²SCAN on this structure, and so is taken not to change HSE06's.", "The remaining notes are on the crystal's structure and ground state.", "The crystal lies 88 meV per atom above another structure of this formula, a measured one (COD 4501809) in space group I4_1/amd."]}, "run_times": {"this_property": ["HSE06 single point with band energies (12 atoms, 72 k-points, bands at 6 k-points): 16 s on 16 vCPUs (AMD EPYC).", "r²SCAN+SOC single point with band energies (12 atoms, 72 k-points, with a search for the band edges over many further k-points): 11 s on 16 vCPUs (AMD EPYC).", "Together these used 7.2 vCPU-minutes.", "Of these, the runs added for a study of the band edges with spin–orbit coupling (methods run: r²SCAN+SOC) used 2.9 vCPU-minutes.", "A calculation may also rest on runs that weren't added for it."]}}